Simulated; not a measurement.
{"material": "amorphous Sr₀.₇Si₀.₃O₀.₇₉N₀.₃₄ on GaN", "family": "amorphous insulators on GaN and silicon carbide", "design": {"channel": "GaN", "host": "Sr", "guest": "Si", "share": 0.3, "nitrogen": 0.3}, "what": "one cell of amorphous Sr₀.₇Si₀.₃O₀.₇₉N₀.₃₄", "formula": "Sr37N18O42Si16", "method": "Quenched from the melt with the learned potential PET-MAD, which also gave the vibrations, and relaxed with its cell in r²SCAN (our DFT code). The gap with vibrations is from one snapshot, so its difference from the gap at rest is noisy. A gap is at Γ. It passes over one filled level for every 20 anions, and up to as many empty ones that are spread over fewer than ten atoms. The optical permittivity is from r²SCAN in VASP.", "check_against_measurements": {"summary": "Barriers for holes were compared with 18 photoemission values from three groups, mostly of simple oxides on GaN. A change of insulator within one group's values was 0.63 eV off, against 1.03 eV for predicting no change, but among the metal oxides alone it was hardly better than predicting no change. Barriers for electrons failed the same check (1.6 eV off, no better than no change), and oxynitrides, the interface's own dipole and the other properties are unchecked.", "properties": {"barrier for holes": {"bar": "missed, with an error in a change of 0.63 eV, where 0.5 was allowed and predicting no change gives 1.03", "least_change_taken_as_resolved": "0.65 eV"}}, "failed": {"barrier for electrons": "an error in a change of 1.63 eV, against a bar of 0.50 and 1.60 for predicting no change"}}, "known_limit": "Against 12 measured cases on GaN and SiC, ten of this method's conduction edges were within about 0.8 eV, as often high as low. MgO's was about 3 eV too low, and that of an oxide of Al and Ti 1.5 eV too high. So a change in the barrier for electrons between insulators was no better than predicting none.", "caveats": ["By our own rule, a cell is partly crystallised if its cations' strongest Bragg peak is over half a perfect crystal's. Glassy ones have 0.15 to 0.4 of it, and some lie between.", "The hybrid's gaps of these glasses can miss those of real films by about 2 eV either way. Silica's is 9.9 eV against a measured 8.9 (Afanas'ev and Stesmans, 2000), and MgO's barriers on GaN are 2.3 eV for holes and 0.1 for electrons, against a measured 1.2 and 2.8 (Supardan and colleagues, 2019)."], "quench_ps": 13.8, "partly_crystallised": false, "gap_ev": {"r2scan": 2.186, "hse06": 3.005, "dielectric_dependent_pbe0": 4.098, "dielectric_dependent_pbe0_with_vibrations": 3.815}, "cations": {"Si": {"anions_around": 3.875, "median_bond_angstrom": 1.679}, "Sr": {"anions_around": 5.676, "median_bond_angstrom": 2.582}}, "largest_force_left_ev_angstrom": 0.024, "structure_from_learned_potential": {"lattice_angstrom": [[12.457, 0.0, 0.0], [0.0, 12.457, 0.0], [0.0, 0.0, 12.457]], "sites_fractional": [["Sr", 0.5084, 0.5481, 0.9226], ["Si", 0.9384, 0.2955, 0.5792], ["Sr", 0.6969, 0.0821, 0.0611], ["N", 0.2249, 0.2849, 0.9082], ["O", 0.4734, 0.454, 0.5284], ["O", 0.7696, 0.7615, 0.029], ["Sr", 0.3925, 0.1245, 0.9007], ["Sr", 0.8804, 0.6337, 0.9317], ["O", 0.9633, 0.73, 0.2859], ["Sr", 0.7714, 0.4968, 0.6672], ["N", 0.8663, 0.3259, 0.2303], ["O", 0.5179, 0.7186, 0.8358], ["Sr", 0.6052, 0.3003, 0.856], ["Sr", 0.9746, 0.1344, 0.2392], ["Sr", 0.658, 0.8336, 0.8847], ["N", 0.002, 0.1922, 0.6538], ["N", 0.3109, 0.4967, 0.956], ["N", 0.0913, 0.5746, 0.9376], ["O", 0.9248, 0.7594, 0.5699], ["Sr", 0.2373, 0.074, 0.3519], ["O", 0.5849, 0.3122, 0.2855], ["O", 0.5849, 0.1038, 0.8863], ["Sr", 0.0915, 0.4056, 0.0555], ["N", 0.3225, 0.9912, 0.0302], ["Sr", 0.7419, 0.2199, 0.3679], ["N", 0.7155, 0.1731, 0.7287], ["N", 0.0935, 0.5987, 0.164], ["O", 0.2854, 0.818, 0.6849], ["Sr", 0.5792, 0.5747, 0.4164], ["Sr", 0.0474, 0.3658, 0.3677], ["O", 0.259, 0.6553, 0.8082], ["O", 0.6212, 0.3592, 0.6628], ["Sr", 0.9595, 0.895, 0.8941], ["Sr", 0.8843, 0.8472, 0.1597], ["Si", 0.2599, 0.3094, 0.2431], ["O", 0.5162, 0.5677, 0.1202], ["O", 0.5189, 0.8774, 0.024], ["Sr", 0.9101, 0.1769, 0.8402], ["Sr", 0.0486, 0.4604, 0.7736], ["Sr", 0.4646, 0.2836, 0.4294], ["Si", 0.0765, 0.6533, 0.2903], ["Si", 0.1984, 0.7215, 0.7086], ["Sr", 0.7643, 0.8923, 0.5969], ["O", 0.0175, 0.7671, 0.0344], ["O", 0.1444, 0.2449, 0.246], ["Sr", 0.4714, 0.2409, 0.1473], ["O", 0.7777, 0.0191, 0.8788], ["Si", 0.9473, 0.7381, 0.6987], ["O", 0.6327, 0.9661, 0.7259], ["Sr", 0.4927, 0.662, 0.6572], ["Sr", 0.3643, 0.8178, 0.8971], ["Si", 0.6938, 0.2486, 0.6183], ["N", 0.801, 0.0352, 0.2318], ["N", 0.2958, 0.3495, 0.1192], ["O", 0.4184, 0.2877, 0.6462], ["Si", 0.8693, 0.314, 0.0957], ["Si", 0.034, 0.1254, 0.5418], ["O", 0.0588, 0.046, 0.8712], ["Si", 0.491, 0.396, 0.6453], ["Sr", 0.2355, 0.2476, 0.7115], ["N", 0.7582, 0.2852, 0.0049], ["Si", 0.4362, 0.9537, 0.0965], ["O", 0.5145, 0.0538, 0.1432], ["O", 0.8514, 0.7994, 0.7659], ["N", 0.1183, 0.0302, 0.517], ["O", 0.3209, 0.0823, 0.7339], ["O", 0.4787, 0.4811, 0.7403], ["Sr", 0.0345, 0.5985, 0.5351], ["N", 0.1754, 0.7154, 0.3593], ["Sr", 0.1632, 0.9769, 0.7145], ["O", 0.7152, 0.5946, 0.2763], ["Sr", 0.8014, 0.7132, 0.4057], ["Si", 0.3156, 0.3606, 0.9784], ["N", 0.2374, 0.7019, 0.0204], ["Sr", 0.8881, 0.5385, 0.2132], ["Sr", 0.6557, 0.4432, 0.1667], ["O", 0.6955, 0.8487, 0.2939], ["O", 0.4313, 0.6847, 0.4657], ["Sr", 0.1501, 0.1268, 0.0157], ["O", 0.8791, 0.3779, 0.8258], ["Si", 0.2293, 0.5985, 0.9247], ["Si", 0.1028, 0.6661, 0.0451], ["O", 0.2559, 0.4111, 0.3282], ["Si", 0.6786, 0.0653, 0.8006], ["N", 0.0136, 0.4057, 0.5738], ["Si", 0.8062, 0.3999, 0.9344], ["O", 0.3903, 0.0039, 0.459], ["O", 0.0208, 0.5496, 0.3568], ["N", 0.8046, 0.3068, 0.5647], ["O", 0.6822, 0.0201, 0.4242], ["Sr", 0.2926, 0.5549, 0.4583], ["O", 0.0962, 0.9799, 0.2461], ["O", 0.682, 0.6466, 0.5606], ["Sr", 0.0383, 0.8746, 0.4083], ["O", 0.4435, 0.3169, 0.9626], ["O", 0.8524, 0.906, 0.4162], ["O", 0.3467, 0.2212, 0.2919], ["N", 0.8839, 0.448, 0.0369], ["Sr", 0.3089, 0.8232, 0.4805], ["O", 0.7079, 0.4788, 0.8938], ["N", 0.0744, 0.7771, 0.7353], ["Si", 0.7604, 0.9601, 0.3371], ["O", 0.9708, 0.2339, 0.0539], ["O", 0.9721, 0.2008, 0.4516], ["Sr", 0.216, 0.8539, 0.1578], ["O", 0.6112, 0.2023, 0.5285], ["Sr", 0.5223, 0.9674, 0.3292], ["O", 0.2032, 0.633, 0.6121], ["Sr", 0.3259, 0.5575, 0.1554], ["O", 0.4044, 0.8806, 0.2052], ["Sr", 0.611, 0.7348, 0.1514], ["Sr", 0.4767, 0.0707, 0.6195], ["O", 0.9303, 0.6078, 0.7216]]}, "structure_after_r2scan": {"lattice_angstrom": [[12.185, 0.163, -0.134], [0.163, 12.6, 0.061], [-0.134, 0.061, 12.464]], "sites_fractional": [["Sr", 0.5006, 0.5526, 0.9218], ["Si", 0.9416, 0.3, 0.6001], ["Sr", 0.6929, 0.0561, 0.0439], ["N", 0.2258, 0.2824, 0.9144], ["O", 0.4562, 0.4508, 0.5365], ["O", 0.7544, 0.75, 0.0269], ["Sr", 0.3926, 0.125, 0.909], ["Sr", 0.8748, 0.6326, 0.9303], ["O", 0.9627, 0.6996, 0.3324], ["Sr", 0.7609, 0.498, 0.6869], ["N", 0.8781, 0.3235, 0.2373], ["O", 0.5125, 0.7163, 0.8264], ["Sr", 0.6051, 0.3005, 0.8576], ["Sr", 0.9749, 0.1163, 0.2336], ["Sr", 0.6601, 0.8285, 0.8646], ["N", 0.989, 0.178, 0.6478], ["N", 0.3041, 0.4924, 0.9624], ["N", 0.084, 0.5794, 0.9449], ["O", 0.913, 0.7656, 0.5751], ["Sr", 0.2353, 0.0742, 0.3659], ["O", 0.5858, 0.3598, 0.3011], ["O", 0.5805, 0.1064, 0.8596], ["Sr", 0.091, 0.4061, 0.0531], ["N", 0.3145, 0.9813, 0.0213], ["Sr", 0.7507, 0.261, 0.3712], ["N", 0.7352, 0.1769, 0.7265], ["N", 0.0839, 0.6058, 0.17], ["O", 0.2749, 0.8013, 0.6739], ["Sr", 0.575, 0.5504, 0.4065], ["Sr", 0.0665, 0.344, 0.3766], ["O", 0.2485, 0.6468, 0.8087], ["O", 0.6141, 0.354, 0.6611], ["Sr", 0.9522, 0.8971, 0.9004], ["Sr", 0.8745, 0.8016, 0.1694], ["Si", 0.277, 0.2908, 0.2448], ["O", 0.5108, 0.5808, 0.1184], ["O", 0.5271, 0.8926, 0.0068], ["Sr", 0.9132, 0.1819, 0.8525], ["Sr", 0.0695, 0.4826, 0.7681], ["Sr", 0.4598, 0.2883, 0.4309], ["Si", 0.0904, 0.648, 0.301], ["Si", 0.1824, 0.7149, 0.7071], ["Sr", 0.7667, 0.0307, 0.5498], ["O", 0.0147, 0.7724, 0.039], ["O", 0.1594, 0.2295, 0.2483], ["Sr", 0.4995, 0.2593, 0.1491], ["O", 0.7782, 0.0161, 0.8707], ["Si", 0.9363, 0.7387, 0.7028], ["O", 0.6442, 0.9807, 0.6984], ["Sr", 0.4932, 0.6451, 0.6489], ["Sr", 0.3566, 0.8175, 0.8899], ["Si", 0.699, 0.2555, 0.6218], ["N", 0.8249, 0.9939, 0.1842], ["N", 0.3047, 0.3465, 0.1257], ["O", 0.4111, 0.2792, 0.6476], ["Si", 0.871, 0.315, 0.1022], ["Si", 0.0291, 0.1172, 0.5352], ["O", 0.0562, 0.0473, 0.8761], ["Si", 0.4784, 0.3891, 0.65], ["Sr", 0.2214, 0.2414, 0.718], ["N", 0.7587, 0.2877, 0.0089], ["Si", 0.4375, 0.9586, 0.0825], ["O", 0.5058, 0.0693, 0.1163], ["O", 0.8441, 0.7824, 0.786], ["N", 0.1191, 0.0209, 0.5261], ["O", 0.3131, 0.0765, 0.7432], ["O", 0.4709, 0.4674, 0.7493], ["Sr", 0.9929, 0.5894, 0.5251], ["N", 0.1921, 0.7224, 0.3484], ["Sr", 0.1558, 0.97, 0.7207], ["O", 0.7224, 0.6109, 0.2808], ["Sr", 0.7658, 0.7405, 0.4323], ["Si", 0.317, 0.3581, 0.9838], ["N", 0.2377, 0.6988, 0.0248], ["Sr", 0.8991, 0.5288, 0.237], ["Sr", 0.6633, 0.4731, 0.1577], ["O", 0.6755, 0.872, 0.2955], ["O", 0.4287, 0.6685, 0.4656], ["Sr", 0.1534, 0.1219, 0.0211], ["O", 0.8895, 0.3852, 0.8384], ["Si", 0.2241, 0.5985, 0.9305], ["Si", 0.0995, 0.6695, 0.0505], ["O", 0.2787, 0.3776, 0.3446], ["Si", 0.6845, 0.0683, 0.7866], ["N", 0.0348, 0.3907, 0.5848], ["Si", 0.8074, 0.4028, 0.9413], ["O", 0.3997, 0.0015, 0.4633], ["O", 0.0802, 0.5303, 0.3665], ["N", 0.8079, 0.3217, 0.571], ["O", 0.6998, 0.0734, 0.3558], ["Sr", 0.274, 0.5503, 0.4621], ["O", 0.1132, 0.9742, 0.2628], ["O", 0.6752, 0.614, 0.5572], ["Sr", 0.0365, 0.8677, 0.4169], ["O", 0.4486, 0.318, 0.9671], ["O", 0.8471, 0.9278, 0.4034], ["O", 0.3726, 0.199, 0.2832], ["N", 0.8764, 0.4511, 0.051], ["Sr", 0.3215, 0.8208, 0.4751], ["O", 0.7045, 0.4791, 0.8934], ["N", 0.0643, 0.7795, 0.7438], ["Si", 0.7654, 0.9705, 0.3017], ["O", 0.975, 0.2377, 0.0578], ["O", 0.9698, 0.1744, 0.4313], ["Sr", 0.226, 0.8504, 0.166], ["O", 0.6291, 0.193, 0.5295], ["Sr", 0.5161, 0.0068, 0.3146], ["O", 0.1652, 0.6203, 0.6187], ["Sr", 0.3247, 0.5533, 0.1616], ["O", 0.427, 0.8865, 0.1947], ["Sr", 0.5937, 0.7534, 0.1508], ["Sr", 0.4653, 0.0734, 0.6302], ["O", 0.9259, 0.6059, 0.7151]]}, "run_times": ["r²SCAN and HSE06 on the channel's crystal in our DFT code (4 atoms): 11 s on 16 vCPUs (Intel Xeon).", "melt, quench and vibrations of the glass with PET-MAD, 6 runs (113 atoms): 2,794 to 3,001 s each on 4 vCPUs (AMD EPYC).", "r²SCAN relaxation of the glass in our DFT code, 6 runs (113 atoms): 117 to 831 s each on 16 vCPUs (AMD EPYC, Intel Xeon).", "levels of the glass in our DFT code, once with HSE06 and twice with dielectric-dependent PBE0, 6 runs (113 atoms): 263 to 908 s each on 16 vCPUs (AMD EPYC, Intel Xeon).", "melt and quench of the insulator on the channel with PET-MAD, 10 runs (289 atoms): 838 to 3,584 s each on 16 vCPUs (AMD EPYC, Intel Xeon).", "r²SCAN relaxation of the stack in our DFT code, 10 runs (379 atoms): 391 to 1,205 s each on 16 vCPUs (AMD EPYC, Intel Xeon)."]}